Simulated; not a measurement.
{"formula": "Li6TlNbO6", "space_group": "R-3m", "property": "effective masses", "method": {"name": "r²SCAN without spin–orbit coupling or phonons, as the bare bands' conductivity masses, averaged over each edge's carriers at 300 K", "program": "The DFT code and BoltzTraP2 26.3.1", "known_error": "Without spin–orbit coupling, masses in compounds of Tl, Pb, Bi, Po or At can be far off, and in our tests on two lead chalcogenides were about four times the measured ones or more."}, "notes": ["A carrier's mass is the harmonic mean over directions.", "The distance to the next band is the least at one k-point, among the states within 0.1 eV of the edge.", "Spin–orbit coupling on its heavy atoms can change the masses markedly.", "Coordinates of k are in the reciprocal axes of the conventional cell.", "The remaining notes are on the crystal's structure and ground state.", "In a wide-gap oxide of Ti, V, Nb, Ta, Mo or W, the gap in r²SCAN is typically 0 to 15% below the measured edge of absorption, by our tests.", "With spin–orbit coupling a gap in r²SCAN is usually too narrow, so it needn't be nearer the real one than the gap without."], "caution": "Some of these results are doubtful; see the notes after them.", "values": {"electron_mass_mₑ": 1.1, "electron_masses_by_direction_mₑ": {"in the ab plane": 0.91, "along c": 1.8}, "electron_density_of_states_mass_mₑ": 2.2, "effective_density_of_conduction_states_at_300_K_per_cm3": 8.2e+19, "conduction_bottom_at": "zone-boundary point k = (0.5, 0, 0.5)", "distance_to_the_next_conduction_band_eV": 0.08, "hole_mass_mₑ": 1.7, "hole_masses_by_direction_mₑ": {"in the ab plane": 2.7, "along c": 0.97}, "hole_density_of_states_mass_mₑ": 6.8, "effective_density_of_valence_states_at_300_K_per_cm3": 4.4e+20, "valence_top_at": "near k = (0.28, 0.44, 0.5)", "distance_to_the_next_valence_band_eV": 0.18}, "structure": {"cell": {"a": 8.24, "c": 7.258}, "sites": [["Li", "18f", 0.3448, 0, 0], ["Tl", "3b", 0, 0, 0.5], ["Nb", "3a", 0, 0, 0], ["O", "18h", 0.1183, 0.8817, 0.1516]], "relaxed_in": "r²SCAN", "starting_structure": "a calculated one, made by putting other elements into a structure from the Materials Project or the Crystallography Open Database and relaxing it with the learned potential PET-OMat"}, "ground_state": {"method": "r²SCAN", "program": "dft", "energy_above_hull_meV_per_atom": 26, "magnetic_order": "none"}, "notes_on_the_results": {"notes": ["HSE06 puts the valence top at zone-boundary point k = (0, 1, 0.5), so the holes' masses may differ from these."]}, "run_times": {"this_property": ["r²SCAN single point with band energies, 2 runs (14 atoms, 80 k-points): 8 s (bands at 1 k-point) and 15 s (bands at 52 k-points) on 4 vCPUs (Intel Xeon).", "r²SCAN single point with band energies, 4 runs (14 atoms, 80 k-points): from 10 s (bands at 270 k-points) to 14 s (bands at 320 k-points) on 16 vCPUs (Intel Xeon), summing to 47 s.", "BoltzTraP2, band interpolation and Boltzmann transport (14 atoms, 7 bands, 545 irreducible k-points): 5 s on 4 vCPUs (AMD EPYC).", "Together these used 14 vCPU-minutes."]}}